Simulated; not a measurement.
{"formula": "AgPS4", "space_group": "P-1", "property": "band gap", "method": {"name": "HSE06, without phonons or spin–orbit coupling, but for the values that name the coupling", "program": "dft", "known_error": "In our tests on 80 compounds of Cu or Ag, HSE06 missed the measured gap by 0.35 eV on average, and was usually too narrow."}, "notes": ["HSE06's band edges were sought on its k-mesh, at points where the ground state's bands lie at or near their edges, and where its own levels pointed to a narrower gap. So a place that symmetry doesn't fix is usually taken from those bands, and is only rough.", "Coordinates of k are in the reciprocal axes of the conventional cell."], "caution": "The crystal's structure or ground state is in some doubt; see the notes after the results.", "structure": {"cell": {"a": 5.799, "b": 6.93, "c": 7.832, "alpha": 80.51, "beta": 91.74, "gamma": 81.06}, "sites": [["Ag", "1a", 0, 0, 0], ["Ag", "1h", 0.5, 0.5, 0.5], ["P", "2i", 0.212, 0.7378, 0.7413], ["S", "2i", 0.098, 0.257, 0.1438], ["S", "2i", 0.1843, 0.768, 0.4775], ["S", "2i", 0.332, 0.9678, 0.8293], ["S", "2i", 0.4333, 0.472, 0.8]], "relaxed_in": "r²SCAN+rVV10", "starting_structure": "a calculated one from the Alexandria database"}, "values": {"band_gap_eV": 1.15, "gap_type": "indirect", "valence_top_at": "zone-boundary point k = (0.5, 0, −0.5)", "conduction_bottom_at": "zone-boundary point k = (0.5, 0.5, 0)", "least_direct_gap_eV": 1.55, "least_direct_gap_at": "near k = (0.4, 0.25, −0.07)", "band_gap_with_spin_orbit_eV": 1.16}, "ground_state": {"method": "r²SCAN+rVV10", "program": "dft", "energy_above_hull_meV_per_atom": 89, "band_gap_eV": 0.55, "magnetic_order": "none"}, "notes_on_the_results": {"notes": ["The gap with spin–orbit coupling is HSE06's, plus the 0.01 eV that the coupling adds to the gap in r²SCAN on this structure.", "The remaining notes are on the crystal's structure and ground state.", "The crystal's relaxation moved far from the starting structure."]}, "run_times": {"this_property": ["HSE06 single point with band energies (12 atoms, 60 k-points, bands at 8 k-points): 24 s on 32 vCPUs (AMD EPYC).", "r²SCAN single point (12 atoms, 36 k-points): 11 s on 4 vCPUs (AMD EPYC).", "r²SCAN single point (12 atoms, 144 k-points): 13 s on 16 vCPUs (Intel Xeon).", "r²SCAN single point with band energies, 3 runs (12 atoms, 80 k-points): from 8 s (bands at 15 k-points) to 15 s (bands at 235 k-points) on 16 vCPUs, summing to 36 s.", "r²SCAN+SOC single point with band energies (12 atoms, 60 k-points, with a search for the band edges over many further k-points): 29 s on 16 vCPUs (Intel Xeon).", "Together these used 34 vCPU-minutes.", "Of these, the runs added for a study of the band edges with spin–orbit coupling (methods run: r²SCAN, r²SCAN+SOC) used 22 vCPU-minutes.", "A calculation may also rest on runs that weren't added for it."]}}